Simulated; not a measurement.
{"formula": "Li8SiO6", "space_group": "P6_3cm", "property": "dielectric response", "method": {"name": "r²SCAN perturbation theory, at 0 K", "program": "dft", "known_error": "In our tests against measurements, in r²SCAN, electronic permittivities of main-group and closed-shell compounds were typically 4% too high (65 crystals), and static ones under 20 were 4% off (85, mostly measured at room temperature)."}, "notes": ["The indices and the reflectance, at normal incidence, hold well below the gap and above the vibrations, and the polarisability is by Clausius and Mossotti's relation. A single permittivity is a mean over directions, and the single index and the reflectance follow from the mean electronic permittivity. The principal indices are listed lowest first, and the birefringence is their spread.", "Tensors have x along a and y in the plane of a and b, and a Born tensor is that of the atom at its site's listed position, with a row for each direction of the field. An element's sites are numbered in the structure's order.", "The listed frequencies are harmonic, at Γ and transverse, with each degenerate set given once. Stability away from Γ wasn't calculated.", "The static permittivity is for a cell that keeps its shape, so it leaves out any part from a piezoelectric strain.", "The remaining notes are on the crystal's structure and ground state.", "The gap in r²SCAN is typically 20 to 30% too narrow, by our tests."], "structure": {"cell": {"a": 5.389, "c": 10.572}, "sites": [["Li", "4b", "1/3", "2/3", 0], ["Li", "6c", 0.3087, 0, 0.1416], ["Li", "6c", 0.3931, 0, 0.7822], ["Si", "2a", 0, 0, 0.4122], ["O", "2a", 0, 0, 0.2545], ["O", "4b", "1/3", "2/3", 0.1921], ["O", "6c", 0.2887, 0, 0.9587]], "relaxed_in": "r²SCAN", "starting_structure": "a measured one from the Crystallography Open Database"}, "values": {"static_permittivity": 6.78, "electronic_permittivity": 2.62, "ionic_permittivity": 4.16, "refractive_index": 1.62, "principal_refractive_indices": [1.617, 1.617, 1.625], "birefringence": 0.008, "reflectance_below_the_gap": 0.056, "electronic_polarisability_Å3_per_formula_unit": 11.1, "static_permittivity_tensor": [[6.79, 0, 0], [0, 6.79, 0], [0, 0, 6.76]], "electronic_permittivity_tensor": [[2.62, 0, 0], [0, 2.62, 0], [0, 0, 2.64]], "born_charges_e": [{"site": "Li1", "mean": 1.02, "tensor": [[1.01, -0.07, 0], [0.07, 1.01, 0], [0, 0, 1.05]]}, {"site": "Li2", "mean": 0.94, "tensor": [[0.92, 0, 0.04], [0, 0.93, 0], [-0.02, 0, 0.98]]}, {"site": "Li3", "mean": 0.92, "tensor": [[1.01, 0, -0.09], [0, 0.88, 0], [-0.08, 0, 0.86]]}, {"site": "Si", "mean": 2.77}, {"site": "O1", "mean": -1.75, "tensor": [[-1.56, 0, 0], [0, -1.56, 0], [0, 0, -2.14]]}, {"site": "O2", "mean": -1.78, "tensor": [[-1.83, 0.03, 0], [-0.03, -1.83, 0], [0, 0, -1.68]]}, {"site": "O3", "mean": -1.7, "tensor": [[-2.07, 0, -0.23], [0, -1.39, 0], [-0.26, 0, -1.63]]}], "infrared_active_frequencies_cm-1": [206, 262, 291, 307, 345, 371, 391, 421, 431, 444, 474, 480, 484, 500, 521, 566, 579, 583, 631, 657, 809, 876, 923], "permittivity_that_each_adds": [0.15, 0.3, 0.42, 0.23, 0.23, 0.06, 0.14, 0.31, 0.24, 0.23, 0.03, 0.03, 0.11, 0.9, 0.32, 0.02, 0.09, 0.07, 0.02, 0.0, 0.03, 0.07, 0.17], "other_optical_frequencies_cm-1": [143, 168, 212, 212, 257, 270, 273, 285, 294, 322, 332, 355, 370, 375, 376, 416, 422, 449, 450, 472, 480, 489, 509, 511, 525, 554, 571, 598, 618, 656, 661, 691, 834, 923, 936], "highest_polar_longitudinal_frequency_cm-1": 991}, "ground_state": {"method": "r²SCAN", "program": "dft", "energy_above_hull_meV_per_atom": 0, "magnetic_order": "none"}, "notes_on_the_results": {"notes": ["Of the 4.16 that the ions add to the mean permittivity, 0.90 comes from the vibration at 500 cm⁻¹ (kinetic energy 59% Li and 41% O) and 0.42 from that at 291 cm⁻¹ (65% Li and 35% O). The lowest vibration that adds 0.1 or more is at 206 cm⁻¹ (65% O and 27% Li), and adds 0.15. The polar vibrations' mean frequency, weighted by what each adds and taken over inverse squares, is 377 cm⁻¹.", "The lowest optical vibration's kinetic energy is 61% O, 26% Si and 13% Li, and the highest one's 55% O and 40% Si."]}, "run_times": {"this_property": ["r²SCAN DFPT Γ-point phonons, permittivity and Born charges with their ground state (30 atoms, 75 k-points, further k-points of its own for the field's response): 4.5 min on 4 vCPUs (Intel Xeon Platinum 8488C)."]}}